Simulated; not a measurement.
{"formula": "NiInO3", "space_group": "Pnma", "property": "Bader charges", "method": {"name": "r²SCAN+U (U = 2.4 eV on Ni), with Bader's analysis of the density", "program": "our DFT code", "known_error": "In our tests on over 100 crystals, our DFT code's and VASP's mean charges of an element differed by 0.01 e in the median, and by about 0.3 e at most, in perchlorates, where our DFT code's match a calculation with all the electrons."}, "notes": ["A Bader charge is not an oxidation state: in a salt it's usually smaller, and in an alloy it also counts how the atoms share the space.", "Our own script averages the atoms' charges, and gives any maximum of the density on a bond between two like atoms of a non-metal or metalloid to those atoms.", "Electrons between the atoms, as in an electride, count as an atom's unless the density has a maximum there.", "The remaining notes are on the crystal's structure and ground state.", "r²SCAN+U can choose the wrong magnetic order, or give one to a crystal that really has none."], "caution": "The crystal's structure or ground state is in some doubt; see the notes after the results.", "values": {"mean_charges_e": {"Ni": 1.45, "In": 1.99, "O": -1.14}, "mean_basin_volumes_Å3": {"Ni": 7.4, "In": 11.2, "O": 10.7}}, "structure": {"cell": {"a": 5.315, "b": 7.514, "c": 5.09}, "sites": [["Ni", "4a", 0, 0, 0], ["In", "4c", 0.0649, 0.25, 0.4771], ["O", "4c", 0.4488, 0.25, 0.6222], ["O", "8d", 0.199, 0.5655, 0.6976]], "relaxed_in": "r²SCAN+U (U = 2.4 eV on Ni)", "starting_structure": "a calculated one from the Alexandria database"}, "ground_state": {"method": "r²SCAN+U", "program": "our DFT code", "energy_above_hull_meV_per_atom": 68, "magnetic_order": "ferromagnetic"}, "notes_on_the_results": {"notes": ["The remaining notes are on the crystal's structure and ground state.", "The crystal comes out as a metal with its U, which suits insulators: a U favours moments, and an order of charges or orbitals that would open a gap can be missed."]}, "run_times": {"this_property": ["Our DFT code, r²SCAN+U single point with Bader charges (20 atoms, 420 k-points, spin-polarised): 65 s on 16 vCPUs (AMD EPYC)."]}}